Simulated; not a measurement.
{"formula": "Ta4NbSn2", "space_group": "R-3m", "property": "Bader charges", "method": {"name": "r²SCAN, with Bader's analysis of the density", "program": "our DFT code", "known_error": "In our tests on over 100 crystals, our DFT code's and VASP's mean charges of an element differed by 0.01 e in the median, and by about 0.3 e at most, in perchlorates, where our DFT code's match a calculation with all the electrons."}, "notes": ["A Bader charge is not an oxidation state: in a salt it's usually smaller, and in an alloy it also counts how the atoms share the space.", "Our own script averages the atoms' charges, and gives any maximum of the density on a bond between two like atoms of a non-metal or metalloid to those atoms.", "Electrons between the atoms, as in an electride, count as an atom's unless the density has a maximum there.", "The values leave out spin–orbit coupling."], "structure": {"cell": {"a": 4.769, "c": 20.075}, "sites": [["Ta", "6c", 0, 0, 0.1352], ["Ta", "6c", 0, 0, 0.4301], ["Nb", "3a", 0, 0, 0], ["Sn", "6c", 0, 0, 0.2782]], "relaxed_in": "r²SCAN", "starting_structure": "a calculated one from the Alexandria database"}, "values": {"mean_charges_e": {"Ta": 0.23, "Nb": 0.45, "Sn": -0.69}, "mean_basin_volumes_Å3": {"Ta": 17.9, "Nb": 16.9, "Sn": 21.6}}, "ground_state": {"method": "r²SCAN", "program": "our DFT code", "energy_above_hull_meV_per_atom": 87, "magnetic_order": "none"}, "run_times": {"this_property": ["Our DFT code, r²SCAN single point with Bader charges (7 atoms, 864 k-points): 42 s on 4 vCPUs (AMD EPYC)."]}}